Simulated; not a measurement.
{"formula": "LaGaTeO6", "space_group": "P-31c", "property": "lattice thermal conductivity", "of": {"temperature_K": 300}, "method": {"name": "the phonons' Boltzmann equation with three-phonon, four-phonon and isotope scattering, and wave-like tunnelling between branches, on forces from r²SCAN", "program": "The DFT code, phono3py 4.13 and FourPhonon 1.3, with our own scripts for the force constants", "known_error": "In our test of r²SCAN near 300 K on 44 crystals that are bonded in three dimensions, it lay typically 13% above single crystals' measured values and 50% above polycrystals', and one in ten was off by a factor of 2."}, "notes": ["The crystal is taken as perfectly ordered, and any mixing of its elements on one kind of site, as in a solid solution, would usually lower the conductivity, and greatly if their masses differ widely.", "The conductivity is a mean over directions, for the perfect lattice as it is at 0 K, whether or not that survives to this temperature.", "The force constants were fitted to the forces in 78 randomly displaced supercells, with Born charges found by perturbation theory with r²SCAN.", "The strongest bonds set the cubic forces' share, which says little of a loosely held atom.", "The carriers' medians are weighted by the heat that each mode carries, and that of the free path needn't be the product of the other two. These medians follow whichever modes still carry the heat, so more scattering can raise them.", "Branches are counted from the lowest at each wavevector.", "The phonons' mesh has 405 wavevectors, and a listed mode's share of the heat is that of all its equivalent wavevectors together. The modes nearest Γ also stand for the longer waves that the mesh misses, so their shares, and those of the lowest frequencies, depend on the mesh.", "Tunnelling between branches is in the conductivity, and is left out of the shares of the heat and of the medians.", "Wavevectors q are in the reciprocal axes of the conventional cell.", "The values leave out spin–orbit coupling.", "The remaining notes are on the crystal's structure and ground state.", "The gap in r²SCAN is typically 20 to 30% too narrow, by our tests."], "caution": "Some of these results are doubtful; see the notes after them.", "structure": {"cell": {"a": 5.154, "c": 10.475}, "sites": [["La", "2b", 0, 0, 0], ["Ga", "2c", "1/3", "2/3", 0.25], ["Te", "2d", "2/3", "1/3", 0.25], ["O", "12i", 0.0083, 0.3773, 0.646]], "relaxed_in": "r²SCAN", "starting_structure": "a calculated one from the Alexandria database"}, "values": {"conductivity_W_per_m_K": 7.0, "conductivity_by_axis_W_per_m_K": {"a": 7.5, "b": 7.5, "c": 5.9}, "isotopically_pure_conductivity_W_per_m_K": 7.0, "conductivity_in_100_nm_grains_W_per_m_K": 5.0, "conductivity_by_axis_within_one_100_nm_grain_W_per_m_K": {"a": 5.4, "b": 5.4, "c": 4.1}, "frequency_below_which_heat_is_carried_in_100_nm_grains_cm-1": {"50%": 80, "90%": 265}, "percent_of_heat_by_the_lowest_three_branches_in_100_nm_grains": 49, "lattice_thermal_diffusivity_mm2_per_s": 3.0, "isochoric_heat_capacity_MJ_per_m3_K": 2.32, "heat_carriers": {"median_free_path_nm": 26, "median_speed_km_per_s": 2.9, "median_lifetime_ps": 9.2, "percent_of_heat_capacity_that_carries_half_the_heat": 1.7}, "frequency_below_which_heat_is_carried_cm-1": {"50%": 64, "90%": 189}, "percent_of_heat_by_frequency_cm-1": {"0 to 50": 25, "50 to 100": 49, "100 to 150": 12, "150 to 200": 6, "200 to 250": 1, "250 to 300": 3, "over 300": 5}, "percent_of_heat_by_branch": {"1": 17, "2": 20, "3": 23, "4": 7, "5": 7, "6": 6, "7 to 54": 20}, "modes_that_carry_the_most_heat": [{"branch": 3, "at": "q = (1/9, 0, 0)", "equivalent_wavevectors": 6, "frequency_cm-1": 54, "speed_km_per_s": 6.3, "lifetime_ps": 26, "percent_of_heat": 7.8}, {"branch": 2, "at": "q = (1/9, 0, 1/5)", "equivalent_wavevectors": 12, "frequency_cm-1": 33, "speed_km_per_s": 3.4, "lifetime_ps": 41, "percent_of_heat": 5.6}, {"branch": 3, "at": "q = (1/9, 0, 1/5)", "equivalent_wavevectors": 12, "frequency_cm-1": 63, "speed_km_per_s": 5.9, "lifetime_ps": 12, "percent_of_heat": 4.8}, {"branch": 3, "at": "q = (0, 0, 1/5)", "equivalent_wavevectors": 2, "frequency_cm-1": 35, "speed_km_per_s": 5.4, "lifetime_ps": 73, "percent_of_heat": 4.2}, {"branch": 1, "at": "q = (1/9, 0, 1/5)", "equivalent_wavevectors": 12, "frequency_cm-1": 32, "speed_km_per_s": 3.7, "lifetime_ps": 25, "percent_of_heat": 4.1}, {"branch": 2, "at": "q = (1/9, 0, 0)", "equivalent_wavevectors": 6, "frequency_cm-1": 32, "speed_km_per_s": 3.9, "lifetime_ps": 21, "percent_of_heat": 2.2}, {"branch": 5, "at": "q = (1/9, 0, 2/5)", "equivalent_wavevectors": 12, "frequency_cm-1": 82, "speed_km_per_s": 4.6, "lifetime_ps": 8.2, "percent_of_heat": 1.6}, {"branch": 2, "at": "q = (1/9, 0, 2/5)", "equivalent_wavevectors": 12, "frequency_cm-1": 52, "speed_km_per_s": 3.3, "lifetime_ps": 15, "percent_of_heat": 1.4}], "heat_capacity_weighted_anharmonic_linewidth_percent_of_frequency": 1.5, "cubic_forces_at_classical_thermal_displacements_percent_of_harmonic": 13, "four_phonon_percent_of_heat_carrying_phonons_scattering": 4, "tunnelling_percent_of_conductivity": 5}, "ground_state": {"method": "r²SCAN", "program": "dft", "energy_above_hull_meV_per_atom": 0, "magnetic_order": "none"}, "notes_on_the_results": {"notes": ["The conductivity would be 4% higher without four-phonon scattering, and 1% higher in the relaxation-time approximation.", "Our own correction for the longest sound waves, which phono3py's mesh samples poorly, gives 12% of the conductivity.", "The grains' walls are taken to scatter every phonon. The conductivity in grains includes 0.35 W/(m K) of tunnelling, which was calculated again with the walls' scattering added to the modes' widths. The values by axis within one grain include tunnelling.", "Tunnelling isn't calculated again for the mean values without four-phonon scattering and with one isotope of each element, but is held at 0.35 W/(m K).", "By the fitted force constants, the lowest optical mode at Γ is 82 cm⁻¹, moving the atoms mostly perpendicular to c, with 43% of its kinetic energy on Te, 33% on O and 24% on Ga; and the lowest mode of the waves that double the cell, at M, is 33 cm⁻¹, moving the atoms mostly perpendicular to c, with 58% of its kinetic energy on La, 16% on Te and 16% on O. Under 40 cm⁻¹ the fit can be off by tens of cm⁻¹, and can hide a weak instability. A mode can be low because its atoms are heavy, so these shares needn't show which atom is held most loosely.", "A separate calculation of its harmonic spectrum, by frozen waves, found no imaginary mode at its own wavevectors."]}, "run_times": {"this_property": ["Drawing of randomly displaced supercells: 2 s on 4 vCPUs (AMD EPYC).", "r²SCAN single point, 42 runs: from 17 s (54 atoms, 4 k-points) to 40 s (90 atoms, 2 k-points) on 4 vCPUs (AMD EPYC), summing to 21 min.", "r²SCAN single point, 40 runs: from 10 s (72 atoms, 4 k-points) to 28 s (90 atoms, 2×2×2 k-mesh) on 16 vCPUs, summing to 10 min.", "r²SCAN DFPT permittivity and Born charges with their ground state (18 atoms, 48 k-points, further k-points of its own for the field's response): 17 s on 16 vCPUs (AMD EPYC).", "phono3py and FourPhonon, phonon Boltzmann transport with three-phonon scattering and randomly sampled four-phonon processes, after a fit of force constants to given forces (18 atoms, 405 three-phonon q-points): 7.3 min on 16 vCPUs (AMD EPYC).", "Together these used 6.2 vCPU-hours."]}}